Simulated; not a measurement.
{"formula": "Sr3GeO5", "space_group": "P4/ncc", "property": "point defect", "of": {"defect": "Ni on Ge's site"}, "method": {"name": "HSE06 supercell at one k-point, with the atoms held where r²SCAN left them after a search in PBEsol, and corrected for its size", "program": "VASP 6.6.1, with our DFT code for the band gap and the permittivities, and pydefect 0.10.1 for the correction", "known_error": "Twelve levels of V to Ni in five semiconductors, none an oxide or halide, lay 0.2 eV too near the valence band on average and up to 0.75."}, "notes": ["Charges from +2 to −4 were calculated, in a supercell of 72 atoms whose images lie 10.0 Å apart. There, at one mean-value k-point, away from Γ, VASP relaxed 38 defect structures with PBEsol, and then, with r²SCAN, the best at each charge that the defect held. A relaxation stops, often at its first step in the second functional, once it is predicted to gain under 4 meV more in the first or 8 meV in the second, and that gain is counted. One that runs out of steps may have up to 50 meV left. The size correction (after Kumagai and Oba) uses a static permittivity of 11.0 to 14.0 by axis.", "The remaining notes are on the crystal's structure and ground state.", "The gap in r²SCAN is typically 20 to 30% too narrow, by our tests."], "caution": "Some of these results are doubtful; see the notes after them.", "structure": {"origin_choice": 2, "cell": {"a": 7.073, "c": 11.117}, "sites": [["Sr", "4c", 0.25, 0.25, -0.0114], ["Sr", "8f", 0.0559, 0.9441, 0.25], ["Ge", "4b", 0.75, 0.25, 0], ["O", "4c", 0.25, 0.25, 0.2079], ["O", "16g", 0.163, 0.5755, 0.4023]], "relaxed_in": "r²SCAN", "starting_structure": "a calculated one from the Materials Project"}, "values": {"stable_charges": null, "transition_levels": null}, "ground_state": {"method": "r²SCAN", "program": "our DFT code", "energy_above_hull_meV_per_atom": 6, "magnetic_order": "none"}, "notes_on_the_results": {"notes": ["VASP then ran HSE06 on six of the defect's structures and on the perfect cell, with the atoms held. Those are the states that were stable in r²SCAN or might become so, with any other spin that lay lowest in PBEsol but that neither of the two could hold, and the hybrid hasn't tested any other charge. The valence-band top is the perfect cell's highest level, moved by r²SCAN's step from its k-point to the true top, and the gap of 4.6 eV is HSE06's by our DFT code.", "Its levels in HSE06 aren't settled, since not every run finished soundly.", "Counting from the valence-band top, the study from r²SCAN's energies, in the same gap, has (+1/0) at 0.51 eV; (0/−1) at 1.13 eV; (−1/−2) at 3.04 eV; (−2/−3) at 4.60 eV. Not all of that study's levels are settled.", "These further numbers aren't settled. By HSE06's own states, at 0, −1, −2 and −3, (0/−1) lies 0.57 eV above the valence-band top, and (−1/−2) lies 1.95 eV below the conduction-band bottom.", "The remaining notes are on the crystal's structure and ground state.", "The crystal's relaxation moved far from the starting structure."]}, "run_times": {"this_property": ["Our DFT code, r²SCAN single point (36 atoms, 16 k-points): 11 s on 4 vCPUs (AMD EPYC).", "Our DFT code, HSE06 single point with band energies (36 atoms, 18 k-points, bands at 1 k-point): 2.1 min on 16 vCPUs (AMD EPYC).", "Our DFT code, r²SCAN single point with band energies (36 atoms, 32 k-points, bands at 4 k-points): 17 s on 4 vCPUs (AMD EPYC).", "Our DFT code, r²SCAN DFPT Γ-point phonons, permittivity and Born charges with their ground state (36 atoms, 16 k-points, further k-points of its own for the field's response): 82 s on 16 vCPUs (AMD EPYC).", "pydefect, finite-size charge corrections, 45 runs: 2 to 3 s each on 4 vCPUs, summing to 1.7 min.", "Its runs, timed or not, include those on the perfect crystal, and the semilocal search for the defect's structures."]}}